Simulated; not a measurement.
{"property": "hyperfine couplings of a paramagnetic defect, as ESR and ENDOR would see them", "host": "polar orthorhombic HfO₂", "formula": "HfO2", "defect": "N on a site of O next to Sr on a site of Hf", "symbol": "N_O–Sr_Hf", "charge": 2, "spin_S": "1/2", "lies_on": "site 1 of O's 2 kinds (3 Hf at a mean 2.10 Å in the crystal)", "method": "Every coupling is calculated by DFT, and not measured, in the plane-wave PAW program VASP 6.6.1 (a patched build), with the tensors as in Szász, Hornos, Marsman and Gali (Phys. Rev. B 88, 075202). Each is under its method's name: the screened hybrid HSE06; DD-PBE0, an unscreened hybrid with a share of 1/ε∞ = 0.212 of exact exchange (with ε∞ from r²SCAN in our DFT code); the meta-GGA r²SCAN; or the GGA PBEsol. With less exact exchange a trapped carrier tends to spread further. The cell has 144 sites, on r²SCAN's lattice from our DFT code, with the Γ point alone, a cutoff of 400 eV and the PAW files Hf_sv, N, O and Sr_sv_GW. The starting structure and the spin came from an earlier search over sites, shapes and spins, in r²SCAN and HSE06 in our DFT code. HSE06 relaxed it at that spin, aiming at forces under 0.05 eV/Å. Each method was then made self-consistent at that one structure and spin, from HSE06's orbitals. The contact term includes VASP's perturbative term for the core's polarisation at N and O, which VASP finds with a GGA's potential in every method. It leaves out the frozen core's polarisation at Hf and Sr. No quadrupole coupling is given for Hf, as the field gradient there depends too much on the PAW file or on spin–orbit coupling. The calculation is scalar-relativistic, with no spin–orbit coupling, and so has no g shift and no orbital term. It has no vibrations either. Nuclear spins, moments and abundances are from EasySpin's table, after Stone (IAEA INDC(NDS)-0658 and 0650).", "lab_check": "For nuclei other than transition-metal guests' own, the method passed its check against 73 measured couplings of 45 centres: HSE06's median error in a coupling's size was 7%, with 65 within 30%. DD-PBE0's was 7%, r²SCAN's 10% and PBEsol's 19%. HSE06's median error in 16 measured quadrupole couplings' sizes was 8%, and 58 of 71 centres had the point group of their source's model. Signs weren't checked, and many of the measured values were read from abstracts or from others' tables. Another 8 measured centres have no finished calculation.", "known_error": "In tests in HSE06 on a few centres, the largest coupling of the atom with the most spin changed by up to 7% in a cell twice as large (5 centres, in SiC, AlN, Si₃N₄ and HfO₂), by up to 3% with a higher cutoff and finer grids (9 centres), and by under 1% when relaxed further (10). In the first two of those tests, weaker couplings changed by up to 11% and 6%. All of those were at the Γ point. For five more centres in smaller cells of InGaZnO₄, In₂O₃ and ZnO, three of them at a mean-value point, the higher cutoff and finer grids changed none by over 4%. In narrower gaps the spin reaches further, and the errors are larger: for Se⁺ in Si, in PBEsol, 512 sites on a mesh changed the nearest Si's coupling by about 20%, and a weaker one by over a factor of two. Each PAW file was tested on a few small radicals or free ions, against all-electron X2C in PySCF in the same functional, with the coupling's operator by our own code. Each isotope below has VASP's error in a for the worst test with s-like spin, and for the worst with pure p or d spin, whose a comes from polarisation alone, where there was such a test. Those errors are percentages of the all-electron HSE06 value, and a positive one lies on the side away from zero. With p or d spin, much of r²SCAN's and PBEsol's difference from HSE06 in a is this error in the core's treatment, so b and the atoms' spins compare the functionals more fairly. The field gradients weren't tested in that way. Quadrupole couplings of B, Zn, Ga, Ge and In may be somewhat off. Searching 61 defects again, with three times the random moves, found a lower state at 7 of their 183 stable charges (4%).", "definitions": "Couplings are for H = S·A·I, with the state's whole spin S, and include the sign of the isotope's magnetic moment. The isotropic part a is the contact term. The axial part b is half of the dipolar principal value of largest size, so an axial tensor has a + 2b along its axis and a − b across it. At g = 2, 28.0 MHz splits a line by 1 mT. Vzz is the electric field gradient's principal value of largest size, and η is |Vxx − Vyy|/|Vzz|. In the methods other than HSE06, b and Vzz are from the principal values whose axes lie nearest to HSE06's. An atom's spin is the net spin, in electrons, of all the space that is nearer to it than to any other atom, so a vacancy's is shared among its neighbours. The parts by angular momentum are those within its PAW sphere, which misses much of a diffuse orbital and can take in some of a neighbour's. Places are in Å from the defect's middle. They and the axes are in the Cartesian frame of the primitive cell below. A small v is a vacancy.", "notes": ["In the search for starts this host's cell held electrons even around isovalent Zr, so a weakly held electron may be partly the host's own."], "structure_in_HSE06": {"in_words": "One N lies between the sites, with 2 O at 1.34 to 1.35 Å, 3 Hf at 2.31 to 2.57 Å and 1 Sr at 2.63 Å. One Sr lies on a 7-fold site of Hf, with 7 O at 2.31 to 2.87 Å and 1 N at 2.63 Å. A 3-fold site of O is empty, 1.27 Å from the N and 1.85 Å from the Sr. Those two atoms are 2.63 Å apart. Of the host's other atoms, these have drawn apart: Hf–O from 2.14 to 2.79 Å and Hf–O from 2.14 to 2.80 Å.", "atoms_as_element_x_y_z_spin": ["N -0.94 0.38 -0.70 0.55", "Sr 0.83 -0.96 0.71 0.01", "O -1.04 0.50 -2.03 0.20", "O -2.11 -0.02 -0.18 0.17", "Hf -1.71 1.88 0.88 0.02", "O -0.59 -2.20 2.05 0.00", "O 2.77 0.04 -0.17 0.00", "Hf 0.85 1.74 -1.96 0.00", "O 1.55 -0.06 2.82 0.00", "O -0.51 2.89 -0.55 0.02", "O 2.21 -2.53 2.03 0.00", "O 2.13 -2.59 -0.64 0.00", "O -0.77 -2.29 -0.67 0.01", "Hf -2.12 -1.44 -1.96 0.00", "O -1.00 0.56 2.30 0.00", "O 2.03 2.58 -0.56 0.00", "O 1.44 -0.08 -2.52 0.00"]}, "spin_on_all_atoms_by_element": {"HSE06": {"Hf": 0.01, "N": 0.55, "O": 0.43, "Sr": 0.01}, "DD-PBE0": {"Hf": 0.01, "N": 0.55, "O": 0.43, "Sr": 0.01}, "r²SCAN": {"Hf": 0.01, "N": 0.54, "O": 0.44, "Sr": 0.01}, "PBEsol": {"Hf": 0.02, "N": 0.49, "O": 0.48, "Sr": 0.01}}, "isotopes": {"¹⁴N": {"I": "1", "γ/2π_MHz/T": 3.078, "Q_barn": 0.02044, "natural_abundance_percent": 99.632, "tests_on_radicals": {"with s-like spin": {"all_electron_a_in_HSE06_MHz": 127, "VASP's_error_percent": {"HSE06": 2, "r²SCAN": 13, "PBEsol": 5}}, "with pure p spin": {"all_electron_a_in_HSE06_MHz": 26.2, "VASP's_error_percent": {"HSE06": 6, "r²SCAN": 67, "PBEsol": 22}}, "VASP's_error_in_b_in_HSE06_percent": 3}}, "⁸⁷Sr": {"I": "9/2", "γ/2π_MHz/T": -1.851, "Q_barn": 0.305, "natural_abundance_percent": 7.0, "tests_on_radicals": {"with s-like spin": {"all_electron_a_in_HSE06_MHz": -405, "VASP's_error_percent": {"HSE06": -2, "r²SCAN": 24, "PBEsol": -1}}, "VASP's_error_in_b_in_HSE06_percent": 8}}, "¹⁷O": {"I": "5/2", "γ/2π_MHz/T": -5.774, "Q_barn": -0.0256, "natural_abundance_percent": 0.038, "tests_on_radicals": {"with s-like spin": {"all_electron_a_in_HSE06_MHz": -275, "VASP's_error_percent": {"HSE06": 3, "r²SCAN": 15, "PBEsol": 6}}, "with pure p spin": {"all_electron_a_in_HSE06_MHz": -58.8, "VASP's_error_percent": {"HSE06": 5, "r²SCAN": 69, "PBEsol": 19}}, "VASP's_error_in_b_in_HSE06_percent": 2}}, "¹⁷⁷Hf": {"I": "7/2", "γ/2π_MHz/T": 1.728, "Q_barn": 3.37, "natural_abundance_percent": 18.6, "tests_on_radicals": {"with pure d spin": "none", "with s-like spin": {"all_electron_a_in_HSE06_MHz": 511, "VASP's_error_percent": {"HSE06": 10, "r²SCAN": 10, "PBEsol": 12}}, "VASP's_error_in_b_in_HSE06_percent": -7}}}, "about_the_shells": "No symmetry was imposed on the runs. The approximate point group has those of the crystal's operations that keep the nearby atoms within 0.07 Å (0.2 Å in a flexible network, if its bonds match), and the main spins and their couplings within 15%, in HSE06 or on a mesh if one was run. Spins and tensors are averaged over it, since the supercell and its k-point often have less symmetry than the defect. Where they split like nuclei by more than that, the group found is too low. A shell is the nuclei of one element that lie about as far from the defect's middle and whose principal values match within about 5% of the largest, by symmetry or by chance. Its values are their mean, and its place, neighbours and axis are those of one of them. Only the defect's own atoms, those with the most spin and the most strongly coupled are given, and none that lies nearly as close to the defect's image in the next cell. The values are for one frozen structure, whose spin can be gathered on fewer atoms than ESR finds. A real centre that hops or tunnels between like distortions shows their average, and one on another of the host's sites may differ.", "approximate_point_group": "C1", "shells": [{"nucleus": "¹⁴N", "count": 1, "role": "the defect's own and the one with the most spin in HSE06", "place_Å": "-0.94 0.38 -0.70", "neighbours": "2 O at 1.34 to 1.35 Å, 3 Hf at 2.31 to 2.57 Å and 1 Sr at 2.63 Å", "spin_on_each_atom": {"HSE06": 0.554, "DD-PBE0": 0.547, "r²SCAN": 0.536, "PBEsol": 0.491}, "spin_in_its_sphere_in_HSE06": {"s": 0.02, "p": 0.407}, "isotropic_a_MHz": {"HSE06": 37.8, "DD-PBE0": 35.3, "r²SCAN": 49.3, "PBEsol": 22.7}, "core's_part_of_a_in_HSE06_MHz": -34.4, "axial_b_MHz": {"HSE06": 35.1, "DD-PBE0": 34.6, "r²SCAN": 34.7, "PBEsol": 30.3}, "principal_values_in_HSE06_MHz": [108, 3.41, 2.11], "axis_of_b_in_HSE06": "-0.34 0.94 0.07", "quadrupole_coupling_eQVzz/h_MHz": {"HSE06": 4.92, "DD-PBE0": 4.93, "r²SCAN": 5.0, "PBEsol": 4.85}, "η_in_HSE06": 0.38}, {"nucleus": "⁸⁷Sr", "count": 1, "role": "the defect's own", "place_Å": "0.83 -0.96 0.71", "from_the_nearest_atom_with_the_most_spin_Å": 2.63, "neighbours": "7 O at 2.31 to 2.87 Å and 1 N at 2.63 Å", "spin_on_each_atom": {"HSE06": 0.006, "DD-PBE0": 0.007, "r²SCAN": 0.006, "PBEsol": 0.008}, "spin_in_its_sphere_in_HSE06": {"s": 0.001, "p": 0.002, "d": 0.003, "f": 0.001}, "isotropic_a_MHz": {"HSE06": -3.61, "DD-PBE0": -3.66, "r²SCAN": -5.17, "PBEsol": -3.8}, "axial_b_MHz": {"HSE06": -1.41, "DD-PBE0": -1.42, "r²SCAN": -1.45, "PBEsol": -1.43}, "principal_values_in_HSE06_MHz": [-6.44, -2.23, -2.17], "axis_of_b_in_HSE06": "0.60 -0.41 0.69", "quadrupole_coupling_eQVzz/h_MHz": {"HSE06": 75.1, "DD-PBE0": 74.9, "r²SCAN": 75.6, "PBEsol": 71.1}, "η_in_HSE06": 0.87}, {"nucleus": "¹⁷O", "count": 1, "place_Å": "-1.04 0.50 -2.03", "from_the_nearest_atom_with_the_most_spin_Å": 1.34, "neighbours": "1 N at 1.34 Å and 3 Hf at 2.22 to 2.80 Å", "spin_on_each_atom": {"HSE06": 0.197, "DD-PBE0": 0.199, "r²SCAN": 0.199, "PBEsol": 0.205}, "spin_in_its_sphere_in_HSE06": {"s": 0.004, "p": 0.161}, "isotropic_a_MHz": {"HSE06": -22.1, "DD-PBE0": -20.1, "r²SCAN": -31.1, "PBEsol": -10.6}, "core's_part_of_a_in_HSE06_MHz": 29.5, "axial_b_MHz": {"HSE06": -37.6, "DD-PBE0": -37.5, "r²SCAN": -37.4, "PBEsol": -36.4}, "principal_values_in_HSE06_MHz": [-97.2, 16.8, 14.0], "axis_of_b_in_HSE06": "-0.42 0.91 -0.01", "quadrupole_coupling_eQVzz/h_MHz": {"HSE06": -12.0, "DD-PBE0": -11.9, "r²SCAN": -11.9, "PBEsol": -11.1}, "η_in_HSE06": 0.4}, {"nucleus": "¹⁷O", "count": 1, "place_Å": "-2.11 -0.02 -0.18", "from_the_nearest_atom_with_the_most_spin_Å": 1.35, "neighbours": "1 N at 1.35 Å and 3 Hf at 2.21 to 2.79 Å", "spin_on_each_atom": {"HSE06": 0.168, "DD-PBE0": 0.17, "r²SCAN": 0.17, "PBEsol": 0.175}, "spin_in_its_sphere_in_HSE06": {"s": 0.003, "p": 0.132}, "isotropic_a_MHz": {"HSE06": -19.7, "DD-PBE0": -18.0, "r²SCAN": -27.0, "PBEsol": -9.3}, "core's_part_of_a_in_HSE06_MHz": 24.2, "axial_b_MHz": {"HSE06": -31.5, "DD-PBE0": -31.5, "r²SCAN": -31.1, "PBEsol": -30.3}, "principal_values_in_HSE06_MHz": [-82.7, 13.4, 10.4], "axis_of_b_in_HSE06": "-0.34 0.94 0.01", "quadrupole_coupling_eQVzz/h_MHz": {"HSE06": -12.5, "DD-PBE0": -12.5, "r²SCAN": -12.4, "PBEsol": -11.6}, "η_in_HSE06": 0.51}, {"nucleus": "¹⁷⁷Hf", "count": 1, "place_Å": "-1.71 1.88 0.88", "from_the_nearest_atom_with_the_most_spin_Å": 2.31, "neighbours": "6 O at 1.96 to 2.21 Å and 1 N at 2.31 Å", "spin_on_each_atom": {"HSE06": 0.015, "DD-PBE0": 0.016, "r²SCAN": 0.016, "PBEsol": 0.022}, "spin_in_its_sphere_in_HSE06": {"p": 0.002, "d": 0.01}, "isotropic_a_MHz": {"HSE06": -15.5, "DD-PBE0": -14.7, "r²SCAN": -13.8, "PBEsol": -9.92}, "axial_b_MHz": {"HSE06": 4.22, "DD-PBE0": 4.24, "r²SCAN": 4.08, "PBEsol": 4.37}, "principal_values_in_HSE06_MHz": [-20.4, -19.0, -7.02], "axis_of_b_in_HSE06": "0.86 -0.04 -0.51"}, {"nucleus": "¹⁷O", "count": 1, "place_Å": "-0.51 2.89 -0.55", "from_the_nearest_atom_with_the_most_spin_Å": 2.55, "neighbours": "4 Hf at 2.12 to 2.27 Å", "spin_on_each_atom": {"HSE06": 0.02, "DD-PBE0": 0.02, "r²SCAN": 0.022, "PBEsol": 0.024}, "spin_in_its_sphere_in_HSE06": {"s": 0.001, "p": 0.016}, "isotropic_a_MHz": {"HSE06": -5.77, "DD-PBE0": -5.59, "r²SCAN": -6.78, "PBEsol": -4.64}, "core's_part_of_a_in_HSE06_MHz": 2.65, "axial_b_MHz": {"HSE06": -3.71, "DD-PBE0": -3.73, "r²SCAN": -4.05, "PBEsol": -3.98}, "principal_values_in_HSE06_MHz": [-13.2, -2.16, -1.95], "axis_of_b_in_HSE06": "0.07 0.99 0.12", "quadrupole_coupling_eQVzz/h_MHz": {"HSE06": -0.54, "DD-PBE0": -0.53, "r²SCAN": -0.47, "PBEsol": -0.46}, "η_in_HSE06": 0.91}, {"nucleus": "¹⁷⁷Hf", "count": 1, "place_Å": "-2.12 -1.44 -1.96", "from_the_nearest_atom_with_the_most_spin_Å": 2.51, "neighbours": "7 O at 1.99 to 2.28 Å and 1 N at 2.51 Å", "spin_on_each_atom": {"HSE06": -0.004, "DD-PBE0": -0.003, "r²SCAN": -0.003, "PBEsol": -0.001}, "spin_in_its_sphere_in_HSE06": {"d": -0.005}, "isotropic_a_MHz": {"HSE06": 8.59, "DD-PBE0": 9.06, "r²SCAN": 8.98, "PBEsol": 11.1}, "axial_b_MHz": {"HSE06": 0.83, "DD-PBE0": 0.86, "r²SCAN": 0.81, "PBEsol": 1.08}, "principal_values_in_HSE06_MHz": [10.2, 8.16, 7.34], "axis_of_b_in_HSE06": "0.17 0.98 0.07"}, {"nucleus": "¹⁷O", "count": 1, "place_Å": "-0.77 -2.29 -0.67", "from_the_nearest_atom_with_the_most_spin_Å": 2.68, "neighbours": "3 Hf at 2.05 to 2.16 Å and 1 Sr at 2.49 Å", "spin_on_each_atom": {"HSE06": 0.009, "DD-PBE0": 0.009, "r²SCAN": 0.01, "PBEsol": 0.012}, "spin_in_its_sphere_in_HSE06": {"p": 0.007}, "isotropic_a_MHz": {"HSE06": -1.92, "DD-PBE0": -1.91, "r²SCAN": -2.67, "PBEsol": -1.88}, "core's_part_of_a_in_HSE06_MHz": 1.09, "axial_b_MHz": {"HSE06": -1.73, "DD-PBE0": -1.74, "r²SCAN": -1.89, "PBEsol": -1.86}, "principal_values_in_HSE06_MHz": [-5.38, -0.28, -0.09], "axis_of_b_in_HSE06": "0.28 0.92 -0.27", "quadrupole_coupling_eQVzz/h_MHz": {"HSE06": -0.57, "DD-PBE0": -0.59, "r²SCAN": -0.65, "PBEsol": -0.67}, "η_in_HSE06": 0.76}], "agreement_between_methods": {"about": "Each is against HSE06. The overlap is 1 − Σ|s − s′|/Σ(|s| + |s′|) over all atoms, and is 1 where their spins are the same. The counts and the mean are over the shells above that have a principal value of 5 MHz or more in HSE06, and the mean is of the changes' sizes, in the principal value whose axis lies nearest to that of HSE06's largest. DD-PBE0 has nearly HSE06's share of exact exchange in this host, so their agreement is little test.", "DD-PBE0": {"overlap_of_the_atoms'_spins": 0.99, "shells_with_the_same_sign_of_a": "8 of 8", "same_strongest_shell": true, "mean_change_in_the_largest_principal_value_percent": 2}, "r²SCAN": {"overlap_of_the_atoms'_spins": 0.98, "shells_with_the_same_sign_of_a": "8 of 8", "same_strongest_shell": true, "mean_change_in_the_largest_principal_value_percent": 12}, "PBEsol": {"overlap_of_the_atoms'_spins": 0.94, "shells_with_the_same_sign_of_a": "8 of 8", "same_strongest_shell": false, "mean_change_in_the_largest_principal_value_percent": 15}}, "host_crystal": {"space_group": "Pca2_1", "primitive_cell_Å": ["0.0000 5.0301 0.0000", "0.0000 0.0000 5.0588", "5.2461 0.0000 0.0000"], "supercell_matrix": [[-2, 1, -1], [1, -2, -1], [-1, -2, 1]], "nearest_image_Å": 12.4}, "run_times": ["a rough start in PBEsol or PBEsol+U, an HSE06 relaxation, and the couplings in HSE06 and then in the three other methods, in VASP (144 atoms): 5,168 s on 16 vCPUs (Intel Xeon)."]}